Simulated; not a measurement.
{"material": "amorphous SiO₂/largely crystalline HfO₂ with an oxide layer of 50% Ca and 50% Dy", "family": "dipole layers between amorphous silica and largely crystalline hafnia", "design": {"dopant": "Ca", "codopant": "Dy", "share": 50}, "added_cations_1e14_per_cm2": {"Ca": 3.63, "Dy": 3.63}, "method": "Learned potentials made this structure. NEP89 quenched the two films, and PET-MAD relaxed them, and then, with every mass set to 25 u, melted the middle of the stack at 5000 K, held it at 3200 K for 4.5 ps, cooled it to 1400 K in 9 ps and then to 100 K, and relaxed it. r²SCAN in our DFT code at 500 eV (PAW, Γ point, dipole correction) then relaxed it for up to 12 steps, towards 0.12 eV/Å. Atoms tagged 0 stayed where the potentials put them, and those tagged 2 moved as one body. The undoped stacks' and crystalline oxides' values were calculated beforehand in our DFT code, with the same PAW files. A threshold shift is the vacuum step of a blank, which is the same stack with a layer of HfO₂, less this stack's. The learned potential is poor for open 4f shells, so it melted Y in place of Dy, and only the DFT relaxation tells the two apart. There Dy is trivalent, with its 4f electrons held in the core, so their levels are left out of the gap.", "check_against_measurements": "This method missed its check: for six elements, differences between mean shifts were 0.32 V off, where 0.25 was allowed and predicting no change gives 0.44. That supports a large change's direction, and not its size. The other quantities are unchecked. No measured shift was compared for Ca. Measured with Dy alone, in other stacks: about −0.25 V from a 1 nm cap, of which an unknown share reached the interface (Van Elshocht et al., Journal of Vacuum Science and Technology B 27, 209, 2009).", "limits": "There is no silicon channel, gate metal or fixed charge, and the layer was put at the interface by hand. The potentials have no explicit long-range electrostatics. PET-MAD's energies favour large dipoles more than r²SCAN's do, so it probably exaggerates differences between layers. The slab's free faces can set its gap. The melt's height is fixed by an assumed volume for each oxide, which the added thickness mostly repeats.", "note": "This is one small glass. Its step scatters from glass to glass by 0.6 to 1.2 V, depending on the layer, so only the mean of many is a prediction. A state's shares are as our DFT code divides it among the atoms, and another division would give other shares.", "caution": "Some of these results are doubtful; see the notes after them.", "zero_of_the_shifts": "The blank only adds HfO₂ to HfO₂, which should shift nothing, yet its vacuum step lies 0.26 ± 0.05 V from that of the stack with no layer, for an unknown cause. So the zero of these shifts is unsure by about that much, and those from the blank were mostly more negative than the measured ones.", "threshold_shift_of_all_cells_V": {"mean": -0.68, "standard_error": 0.082, "cells": 128, "mean_from_the_stack_with_no_layer": -0.415}, "r2SCAN": {"vacuum_step_hafnia_less_silica_eV": -1.139, "slab_gap_eV": 3.757, "highest_filled_state_shares": {"Si": 0.0, "O": 0.92, "Hf": 0.01, "Ca": 0.01, "Dy": 0.05}, "lowest_empty_state_shares": {"Si": 0.0, "O": 0.39, "Hf": 0.61, "Ca": 0.0, "Dy": 0.0}, "threshold_shift_V": -0.554, "largest_force_left_eV_per_angstrom": 0.082, "dopants": {"Ca": {"effective_coordination_number": 4.77, "oxygen_bond_angstrom": 2.345, "share_of_its_oxygens_on_Si": 0.35, "share_of_its_oxygens_on_Hf": 0.75}, "Dy": {"effective_coordination_number": 4.68, "oxygen_bond_angstrom": 2.229, "share_of_its_oxygens_on_Si": 0.5, "share_of_its_oxygens_on_Hf": 0.61}}, "Si_O_Si_bridges": 41, "oxygens_on_one_Si": 14, "O_O_bonds": 0}, "structure_from_the_learned_potentials": {"cell_angstrom": [10.5, 10.5, 29.0], "elements": "Si O O O O O Si O O O O O Si Si O Si O O O Si O O O Si O Si Si Si O O Si Si O Si Si Si O O O Si Si O Si O O Si O O O O O Si O Si O O O O Si O Si O Si O O O O O O O O O O O O O O O Hf Hf O O O O O Hf Hf Hf Hf O O O O O O O Hf O Hf Hf O Hf O Hf Hf O O O O O Hf O O O O O O Hf O O O Hf O O Hf Hf O Hf O O Hf O Hf Hf O Hf O O O O O O Hf Hf Ca Dy O O O Dy Ca O O Dy O Ca O O Dy O O Ca", "tags": "110111110011111110000100100001110110001000001000001010101010001011100111111222121221212111212211212222212221112112122112121111122212212211122211111111111111111111", "positions_angstrom": [[0.471, 1.318, 11.553], [1.338, 7.415, 12.476], [5.498, 1.942, 7.766], [4.123, 5.956, 15.926], [10.192, 2.406, 12.461], [3.759, 7.366, 10.057], [2.449, 6.684, 9.415], [9.117, 2.16, 15.554], [8.62, 5.064, 6.666], [3.021, 6.167, 7.972], [10.321, 10.368, 11.862], [8.396, 3.916, 11.077], [4.739, 8.556, 10.476], [8.639, 2.938, 12.368], [0.944, 4.861, 12.812], [6.844, 7.499, 12.581], [2.113, 6.323, 17.808], [2.45, 4.68, 5.763], [6.457, 4.384, 7.995], [3.416, 8.642, 6.227], [3.221, 0.674, 7.406], [8.266, 5.825, 9.197], [1.993, 8.897, 7.023], [6.089, 3.212, 6.944], [9.817, 6.629, 18.166], [8.752, 9.887, 7.288], [2.376, 6.126, 6.457], [6.188, 8.374, 7.778], [5.011, 3.895, 5.94], [4.671, 1.148, 12.416], [0.872, 6.07, 11.749], [3.638, 0.884, 11.264], [9.232, 0.253, 5.988], [8.435, 5.521, 10.784], [9.329, 3.663, 15.019], [0.744, 7.982, 7.55], [3.233, 3.182, 7.758], [9.786, 8.64, 7.46], [1.16, 7.647, 9.079], [7.53, 5.58, 7.782], [8.826, 3.444, 6.567], [0.48, 1.343, 7.606], [0.002, 1.269, 6.046], [3.533, 9.895, 5.197], [1.86, 5.647, 10.496], [3.462, 3.5, 6.159], [7.404, 2.807, 6.096], [4.726, 8.61, 7.16], [8.807, 0.345, 8.607], [3.287, 2.171, 5.252], [2.67, 8.212, 15.862], [3.953, 1.818, 8.308], [0.966, 9.638, 19.414], [2.821, 0.724, 5.8], [0.498, 3.476, 14.944], [9.991, 2.781, 5.639], [7.618, 1.701, 12.473], [9.069, 2.975, 8.109], [3.218, 7.005, 16.819], [6.768, 6.92, 7.36], [9.789, 1.638, 8.666], [0.836, 6.633, 6.619], [1.482, 4.674, 14.315], [7.237, 9.408, 7.114], [2.07, 1.243, 11.637], [10.428, 1.78, 10.089], [2.986, 4.172, 14.322], [3.229, 7.18, 5.546], [1.272, 0.677, 5.285], [9.843, 6.171, 11.218], [7.983, 8.612, 12.624], [6.006, 8.679, 9.398], [8.714, 5.444, 20.236], [8.917, 8.666, 20.122], [0.856, 4.678, 19.429], [10.033, 5.357, 23.754], [1.976, 5.363, 23.793], [7.544, 3.615, 21.985], [0.631, 1.776, 16.495], [0.828, 0.108, 23.374], [0.96, 0.394, 15.039], [10.07, 3.607, 21.797], [1.977, 8.856, 23.794], [9.944, 0.735, 17.689], [4.778, 5.369, 23.735], [9.64, 10.455, 19.521], [3.408, 8.862, 22.259], [9.494, 3.736, 19.596], [4.008, 3.68, 15.977], [3.404, 8.781, 20.179], [4.779, 1.868, 23.737], [7.642, 0.03, 18.706], [10.07, 7.109, 21.797], [4.819, 7.114, 21.777], [10.092, 3.36, 17.708], [9.114, 1.835, 20.185], [8.661, 5.365, 22.281], [8.513, 3.939, 13.652], [8.661, 1.865, 22.281], [0.828, 7.11, 23.376], [7.546, 7.117, 21.986], [6.069, 0.117, 23.369], [4.778, 8.866, 23.733], [2.985, 10.382, 15.41], [0.83, 3.608, 23.376], [2.29, 0.109, 21.976], [4.818, 3.612, 21.781], [9.041, 4.954, 15.936], [7.265, 7.31, 17.306], [3.601, 5.348, 20.121], [6.071, 3.616, 23.368], [6.24, 5.855, 19.566], [4.693, 0.019, 18.531], [7.218, 5.367, 23.798], [2.821, 1.949, 19.968], [2.293, 3.612, 21.979], [10.033, 8.865, 23.753], [6.06, 0.03, 19.912], [5.882, 3.519, 15.418], [1.98, 1.858, 23.793], [6.775, 0.667, 15.995], [6.071, 7.116, 23.366], [4.33, 7.714, 17.781], [4.823, 9.55, 15.025], [4.711, 7.201, 19.658], [0.329, 5.298, 17.155], [4.531, 3.718, 18.151], [3.41, 1.861, 22.262], [7.221, 1.868, 23.803], [7.542, 0.118, 21.987], [2.631, 3.81, 19.11], [7.218, 8.868, 23.799], [3.409, 5.364, 22.261], [2.751, 0.058, 19.156], [2.29, 7.112, 21.974], [8.66, 8.867, 22.28], [6.284, 8.438, 19.768], [7.57, 3.632, 18.639], [2.101, 3.446, 17.159], [4.817, 0.115, 21.78], [10.038, 1.859, 23.75], [10.069, 0.105, 21.794], [7.92, 7.084, 19.108], [5.874, 3.835, 19.636], [8.1, 10.319, 11.317], [4.05, 7.832, 13.998], [7.234, 6.262, 11.584], [2.653, 9.525, 13.578], [3.884, 1.748, 9.883], [7.89, 1.789, 17.331], [6.107, 9.25, 16.924], [3.818, 1.724, 15.351], [2.208, 0.559, 17.307], [0.597, 9.182, 13.492], [3.829, 9.859, 10.643], [0.842, 7.282, 19.78], [6.112, 1.957, 20.168], [1.138, 5.878, 15.338], [5.852, 1.476, 14.279], [5.414, 8.19, 11.921], [6.213, 6.981, 13.972], [6.806, 5.707, 15.768]]}, "structure_after_r2SCAN": {"cell_angstrom": [10.5, 10.5, 29.0], "elements": "Si O O O O O Si O O O O O Si Si O Si O O O Si O O O Si O Si Si Si O O Si Si O Si Si Si O O O Si Si O Si O O Si O O O O O Si O Si O O O O Si O Si O Si O O O O O O O O O O O O O O O Hf Hf O O O O O Hf Hf Hf Hf O O O O O O O Hf O Hf Hf O Hf O Hf Hf O O O O O Hf O O O O O O Hf O O O Hf O O Hf Hf O Hf O O Hf O Hf Hf O Hf O O O O O O Hf Hf Ca Dy O O O Dy Ca O O Dy O Ca O O Dy O O Ca", "tags": "110111110011111110000100100001110110001000001000001010101010001011100111111222121221212111212211212222212221112112122112121111122212212211122211111111111111111111", "positions_angstrom": [[0.52, 1.241, 11.545], [1.472, 7.291, 12.497], [5.498, 1.942, 7.766], [4.136, 5.856, 15.816], [10.243, 2.329, 12.448], [3.746, 7.37, 10.048], [2.448, 6.677, 9.408], [9.154, 2.015, 15.466], [8.62, 5.064, 6.666], [3.021, 6.167, 7.972], [10.4, 10.28, 11.856], [8.504, 3.878, 11.022], [4.762, 8.522, 10.478], [8.706, 2.889, 12.307], [0.987, 4.743, 12.754], [6.87, 7.43, 12.552], [2.174, 6.186, 17.745], [2.45, 4.68, 5.763], [6.457, 4.384, 7.995], [3.416, 8.642, 6.227], [3.221, 0.674, 7.406], [8.289, 5.825, 9.189], [1.993, 8.897, 7.023], [6.089, 3.212, 6.944], [9.89, 6.449, 18.114], [8.752, 9.887, 7.288], [2.376, 6.126, 6.457], [6.188, 8.374, 7.778], [5.011, 3.895, 5.94], [4.716, 1.155, 12.417], [0.935, 5.989, 11.736], [3.693, 0.87, 11.264], [9.232, 0.253, 5.988], [8.499, 5.49, 10.766], [9.384, 3.522, 14.969], [0.744, 7.982, 7.55], [3.233, 3.182, 7.758], [9.786, 8.64, 7.46], [1.158, 7.644, 9.082], [7.53, 5.58, 7.782], [8.826, 3.444, 6.567], [0.48, 1.343, 7.606], [0.002, 1.269, 6.046], [3.533, 9.895, 5.197], [1.885, 5.594, 10.452], [3.462, 3.5, 6.159], [7.404, 2.807, 6.096], [4.726, 8.61, 7.16], [8.807, 0.345, 8.607], [3.287, 2.171, 5.252], [2.676, 8.102, 15.809], [3.953, 1.818, 8.308], [1.044, 9.482, 19.308], [2.821, 0.724, 5.8], [0.549, 3.342, 14.888], [9.991, 2.781, 5.639], [7.671, 1.662, 12.378], [9.069, 2.975, 8.109], [3.254, 6.892, 16.745], [6.768, 6.92, 7.36], [9.789, 1.638, 8.666], [0.836, 6.633, 6.619], [1.531, 4.537, 14.253], [7.237, 9.408, 7.114], [2.116, 1.191, 11.62], [10.442, 1.707, 10.09], [3.027, 4.016, 14.257], [3.229, 7.18, 5.546], [1.272, 0.677, 5.285], [9.903, 6.147, 11.216], [7.978, 8.568, 12.566], [6.024, 8.644, 9.397], [8.778, 5.255, 20.158], [9.005, 8.483, 20.039], [0.93, 4.485, 19.339], [10.097, 5.173, 23.67], [2.04, 5.179, 23.709], [7.608, 3.431, 21.901], [0.712, 1.619, 16.429], [0.892, -0.077, 23.29], [1.064, 0.286, 14.957], [10.134, 3.422, 21.712], [2.041, 8.672, 23.709], [10.017, 0.547, 17.585], [4.841, 5.185, 23.651], [9.71, 10.274, 19.424], [3.472, 8.678, 22.174], [9.563, 3.559, 19.512], [4.077, 3.564, 15.912], [3.461, 8.594, 20.094], [4.843, 1.684, 23.652], [7.716, -0.17, 18.615], [10.134, 6.925, 21.713], [4.883, 6.93, 21.692], [10.16, 3.169, 17.627], [9.2, 1.654, 20.083], [8.725, 5.18, 22.197], [8.563, 3.858, 13.613], [8.724, 1.681, 22.196], [0.892, 6.925, 23.291], [7.61, 6.932, 21.901], [6.133, -0.067, 23.284], [4.842, 8.682, 23.648], [3.121, 10.278, 15.341], [0.893, 3.424, 23.291], [2.354, -0.075, 21.891], [4.882, 3.428, 21.696], [9.112, 4.804, 15.901], [7.338, 7.149, 17.26], [3.665, 5.18, 20.035], [6.134, 3.432, 23.284], [6.31, 5.672, 19.498], [4.77, -0.164, 18.452], [7.282, 5.182, 23.714], [2.91, 1.768, 19.895], [2.356, 3.428, 21.894], [10.097, 8.681, 23.668], [6.134, -0.154, 19.832], [5.948, 3.468, 15.316], [2.043, 1.674, 23.709], [6.811, 0.564, 15.925], [6.134, 6.932, 23.281], [4.395, 7.565, 17.701], [4.878, 9.35, 15.014], [4.779, 7.022, 19.572], [0.407, 5.133, 17.094], [4.608, 3.558, 18.067], [3.473, 1.677, 22.177], [7.284, 1.684, 23.719], [7.606, -0.066, 21.902], [2.709, 3.636, 19.042], [7.282, 8.684, 23.715], [3.472, 5.18, 22.176], [2.834, -0.113, 19.072], [2.353, 6.928, 21.889], [8.724, 8.683, 22.195], [6.357, 8.26, 19.723], [7.641, 3.467, 18.552], [2.17, 3.313, 17.09], [4.881, -0.069, 21.695], [10.102, 1.674, 23.665], [10.132, -0.079, 21.71], [7.99, 6.904, 19.053], [5.955, 3.653, 19.552], [8.178, 10.259, 11.276], [4.082, 7.666, 13.964], [7.289, 6.176, 11.593], [2.782, 9.438, 13.505], [3.91, 1.74, 9.881], [7.986, 1.612, 17.278], [6.215, 9.103, 16.828], [3.959, 1.618, 15.306], [2.301, 0.44, 17.238], [0.727, 9.091, 13.471], [3.91, 9.855, 10.647], [0.923, 7.138, 19.703], [6.227, 1.777, 20.098], [1.197, 5.74, 15.277], [5.994, 1.492, 14.208], [5.425, 8.075, 11.899], [6.26, 6.91, 13.948], [6.908, 5.589, 15.676]]}, "notes_on_the_results": {"known_limit": "Where our DFT code holds a lanthanide's 4f shell in the core, it uses pslibrary's PAW files with an added f projector. That projector was set by agreement with VASP, so a repeat in VASP isn't wholly independent. "}, "run_times": ["melt and quench of 2 cells with the learned potential PET-MAD, 64 runs (162 atoms): 2,986 to 5,353 s each on 4 vCPUs (AMD EPYC, Intel Xeon).", "r²SCAN relaxation in our DFT code, 128 runs (162 atoms): 137 to 1,012 s each on 16 vCPUs (AMD EPYC, Intel Xeon).", "HSE06 single point in our DFT code, 4 runs (162 atoms): 480 to 729 s each on 16 vCPUs (AMD EPYC)."]}